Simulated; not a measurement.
{"what": "The passage of one Cd atom through monolayer h-BN with a 21.8° tilt boundary of pentagons and heptagons, with B–B bonds.", "series": ["Metals through monolayer h-BN with a 21.8° tilt boundary of pentagons and heptagons, with B–B bonds (the metal changes)", "Cd through openings in monolayer h-BN (the opening changes)"], "method": "Plane-wave PAW DFT in our DFT code, with a smooth cutoff about 510 eV, Gaussian smearing of 0.01 eV, a dipole correction and a search for lower electronic states at each minimum and top. Structures, and every value that names no other method, are from r²SCAN+rVV10 on Γ alone, at its own lattice constant. The values of HSE06+rVV10, rev-vdW-DF2, RPBE are single points at those structures, and not their own minima or saddles. HSE06's rVV10 has our DFT code's own fitted damping. RPBE has no dispersion. The periodic cell is neutral, with one guest, and the sheet free-standing, with no substrate, metal film or field. Energies are static, with no zero-point or thermal terms, and with collinear spin and no spin–orbit coupling.", "search": "The learned potential PET-MAD-S 1.6 proposed the structures: it dropped the atom on up to ten spots of each face (or of one, where they're alike) and put it at 16 random places in the sheet, all within 2.3 Å of the defect's middle, and relaxed 14 ways through, of which 2 had their minima relaxed in DFT. The minima and tops given here were then relaxed in r²SCAN+rVV10, with every atom free and the cell fixed, the tops by a climbing elastic band. The atom was also dropped into the widest channel in r²SCAN+rVV10 itself. The path is the lowest over all those hops, which may be joined through copies by symmetry. Hops that looked far lower than the highest weren't climbed. No path was tried on which the atom stays behind in place of one of the sheet's, so a lower route may exist.", "lab_check": "The barriers are unchecked, as we found no measured one for a metal's passage through a known opening. Against related measurements, mostly on supported sheets or bulk crystals, r²SCAN+rVV10 missed two of our marks. Taking a top under the free atom's energy plus 0.3 eV as passable, it gave 4 of 5 reported outcomes (3 of them inferred with DFT's help), but not the only one that was blocked, Au at bilayer silica. For K on graphene it gave a binding 46% (0.46 eV) stronger, and a height just over 7% lower, than those on graphite, against marks of 25% and 7%. It met our marks on 6 bond lengths in graphene's holes (1.2% off on average; 4 are EXAFS fits of N-doped carbon powders) and on adatoms' sites and magnetism (5 of 6 right, but not Co's site).", "known_errors": "The search can miss a lower path or minimum. A second one, with other random starts and twice the effort, moved 5 of 58 random cases' barriers by over 0.1 eV: one down by 0.4 eV (53%), and four up by 8 to 14%. Another learned potential led DFT to a barrier over 0.1 eV lower in 2 of 27 (by 4 to 5%), and to such a deeper minimum in 1 of 28 (by 7% of its binding). Cells about twice as large moved 10 barriers by 0.05 eV on average (1.5% of their mean, but 45% of the smallest), and their binding energies by up to 7%, though the cases that depend most on the k-mesh weren't among them. In 4 cases VASP, on the same structures, differed by up to 0.02 eV in the barrier (at most 8%) and up to 0.13 eV in the binding energy (29% of that one).", "definitions": "A minimum counts if the guest has pulled none of the sheet's atoms from its place and lies within 3.1 Å of the defect's axis, or else only where no other was found. A landing is the lowest such one that an atom dropped from that side relaxed into, which can lie within the sheet, or at which the proposed paths stopped at over 0.5 Å from the middle on that side, if the way from there has the same top. A barrier is the path's top over that landing, so it leaves out the energy to get away again afterwards. The binding energy is the free atom's and the empty sheet's, less that of the deepest minimum that counts, which needn't lie on the path. A height is over the sheet's middle plane, as that lies about the atom. The solid metal is hcp Cd.", "empty_sheet": {"cell": "B48N48", "unstrained_lattice_constant_A": 2.499, "faces_are_alike": false, "widest_straight_channel_radius_to_the_nuclei_A": 1.59, "buckling_A": 2.13, "cell_moment_muB": {"r²SCAN+rVV10": 0.0, "HSE06+rVV10": 0.0, "rev-vdW-DF2": 0.0, "RPBE": 0.0}, "highest_filled_and_lowest_empty_level_from_the_upper_vacuum_eV": {"r²SCAN+rVV10": [-5.38, -2.05], "HSE06+rVV10": [-5.95, -1.81]}, "about": "The cell holds two opposed boundaries, 9.7 Å apart, and its sides were relaxed before the guest came. The second has the other element's like bonds, and the levels can be its."}, "free_atom_moment_muB": {"r²SCAN+rVV10": 0.0, "HSE06+rVV10": 0.0, "rev-vdW-DF2": 0.0, "RPBE": 0.0}, "energies": {"barrier_from_above_eV": {"r²SCAN+rVV10": 7.47, "HSE06+rVV10": 7.65, "rev-vdW-DF2": 7.52, "RPBE": 7.56}, "barrier_from_below_eV": {"r²SCAN+rVV10": 7.46, "HSE06+rVV10": 7.65, "rev-vdW-DF2": 7.53, "RPBE": 7.54}, "binding_energy_eV": {"r²SCAN+rVV10": 0.24, "HSE06+rVV10": 0.2, "rev-vdW-DF2": 0.16, "RPBE": -0.11}, "top_over_the_free_atom_eV": {"r²SCAN+rVV10": 7.23, "HSE06+rVV10": 7.45, "rev-vdW-DF2": 7.36, "RPBE": 7.67}, "deepest_minimum_over_the_solid_metal_eV": {"r²SCAN+rVV10": 1.09}, "top_over_the_solid_metal_eV": {"r²SCAN+rVV10": 8.56}, "deepest_minimum_over_an_adatom_on_the_perfect_sheet_eV": {"r²SCAN+rVV10": -0.06, "HSE06+rVV10": -0.04, "rev-vdW-DF2": -0.03, "RPBE": -0.01}, "top_over_an_adatom_on_the_perfect_sheet_eV": {"r²SCAN+rVV10": 7.41, "HSE06+rVV10": 7.62, "rev-vdW-DF2": 7.49, "RPBE": 7.55}}, "agreement": {"barrier_from_above": "The 4 functionals span 0.18 eV (2% of r²SCAN+rVV10's value), and agree on the sign.", "binding_energy": "The 4 functionals span 0.35 eV (146% of r²SCAN+rVV10's value), and differ in sign.", "top_over_the_free_atom": "The 4 functionals span 0.44 eV (6% of r²SCAN+rVV10's value), and agree on the sign."}, "rates": {"about": "log₁₀ of the passages a second of an atom at the upper landing, by Arrhenius's law with an assumed, and not calculated, attempt frequency of 10¹³ per second. It leaves out getting away on the far side, and the atom's leaving by easier ways.", "at_100_C": {"r²SCAN+rVV10": -87.9, "HSE06+rVV10": -90.3, "rev-vdW-DF2": -88.6, "RPBE": -89.1, "spread_in_decades": 2.4}, "at_400_C": {"r²SCAN+rVV10": -42.9, "HSE06+rVV10": -44.3, "rev-vdW-DF2": -43.3, "RPBE": -43.6, "spread_in_decades": 1.3}}, "landing_from_above": {"height_A": 3.02, "nearest_neighbours_A": {"B": [3.02, 3.02]}, "guest_hirshfeld_moment_muB": 0.0, "guest_bader_charge_e": 0.06, "largest_move_of_a_sheet_atom_A": 0.04, "cell_moment_muB": {"r²SCAN+rVV10": 0.0, "HSE06+rVV10": 0.0, "rev-vdW-DF2": 0.0, "RPBE": 0.0}, "highest_filled_and_lowest_empty_level_from_the_upper_vacuum_eV": {"r²SCAN+rVV10": [-5.43, -2.31], "HSE06+rVV10": [-5.62, -2.08]}}, "landing_from_below": {"height_A": -3.15, "nearest_neighbours_A": {"B": [3.46, 3.48, 3.62]}, "guest_hirshfeld_moment_muB": 0.0, "guest_bader_charge_e": 0.04, "largest_move_of_a_sheet_atom_A": 0.08, "cell_moment_muB": {"r²SCAN+rVV10": 0.0, "HSE06+rVV10": 0.0, "rev-vdW-DF2": 0.0, "RPBE": 0.0}, "highest_filled_and_lowest_empty_level_from_the_upper_vacuum_eV": {"r²SCAN+rVV10": [-5.38, -2.15], "HSE06+rVV10": [-5.87, -1.91]}}, "top_of_the_path": {"height_A": 0.36, "nearest_neighbours_A": {"N": [1.98], "B": [1.99, 2.39, 2.45, 2.46, 2.47]}, "guest_hirshfeld_moment_muB": 0.0, "guest_bader_charge_e": 0.6, "sheet_bonds_opened": ["B–N from 1.52 to 3.81 Å"], "largest_move_of_a_sheet_atom_A": 1.72, "cell_moment_muB": {"r²SCAN+rVV10": 0.0, "HSE06+rVV10": 0.0, "rev-vdW-DF2": 0.0, "RPBE": 0.0}, "highest_filled_and_lowest_empty_level_from_the_upper_vacuum_eV": {"r²SCAN+rVV10": [-4.44, -2.82], "HSE06+rVV10": [-4.95, -2.6]}, "energy_of_bending_the_sheet_alone_eV": 7.91}, "path": {"about": "From above to below, in r²SCAN+rVV10. Energies count from the landing from above, and the images' include the smearing's entropy.", "steps": [{"minimum_eV": 0.0, "height_A": 3.02, "nearest_neighbours_A": {"B": [3.02, 3.02]}}, {"hop": "climbed", "top_eV": 7.47, "images_height_A": [3.02, 3.07, 2.76, 0.36, -2.04, -3.11, -3.39, -3.31, -3.15], "images_eV": [0.0, 0.16, 1.71, 7.47, 4.0, 0.49, 0.12, 0.05, 0.01], "images_cell_moment_muB": [0, 0, 0, 0, 0, 0, 0, 0, 0]}, {"minimum_eV": 0.01, "height_A": -3.15, "nearest_neighbours_A": {"B": [3.46, 3.48, 3.62]}}], "crosses_this_far_from_the_axis_A": 0.9, "higher_paths_tops_eV": [7.96]}, "structures": {"about": "Cartesian positions in Å, from r²SCAN+rVV10, of the guest and of 24 of the sheet's atoms about its way.", "cell": [[13.252, 0.0, 0.0], [0.0, 19.331, 0.0], [0.0, 0.0, 14.0]], "empty": ["N 2.84 1.18 1.08", "B 0.93 -3.14 0.40", "B 1.44 0.83 1.02", "B 1.44 -0.83 1.02", "N 0.45 -1.79 0.70", "B 3.67 0.00 1.03", "N 2.84 -1.18 1.08", "N 2.35 -3.44 0.35", "B 3.33 -2.42 0.64", "B -0.96 -1.41 0.66", "N -3.78 -1.18 1.08", "B -3.30 -2.42 0.64", "N -1.87 -2.55 0.48", "B -2.95 0.00 1.03", "N -1.51 0.00 0.80", "N -3.78 1.18 1.08", "B -3.30 2.42 0.64", "N 0.00 -4.20 0.11", "B -1.41 -3.88 0.17", "N -1.87 2.55 0.48", "B -1.41 3.88 0.17", "N 0.45 1.79 0.70", "B -0.96 1.41 0.66", "B 0.93 3.14 0.40"], "landing_from_above": ["Cd 0.64 -0.03 3.84", "N 2.84 1.17 1.11", "B 0.93 -3.14 0.36", "B 1.44 0.83 1.05", "B 1.44 -0.84 1.04", "N 0.45 -1.79 0.67", "B 3.68 0.00 1.04", "N 2.84 -1.18 1.09", "N 2.35 -3.44 0.32", "B 3.33 -2.42 0.62", "B -0.96 -1.41 0.64", "N -3.78 -1.18 1.08", "B -3.30 -2.42 0.62", "N -1.87 -2.55 0.45", "B -2.95 0.00 1.04", "N -1.51 0.00 0.80", "N -3.78 1.17 1.11", "B -3.30 2.42 0.67", "N 0.00 -4.19 0.07", "B -1.41 -3.88 0.13", "N -1.87 2.55 0.50", "B -1.41 3.89 0.20", "N 0.45 1.79 0.70", "B -0.96 1.40 0.67", "B 0.93 3.14 0.42"], "landing_from_below": ["Cd 2.20 0.02 -2.25", "N 2.84 1.17 1.14", "B 0.93 -3.14 0.34", "B 1.45 0.82 1.06", "B 1.45 -0.84 1.02", "N 0.45 -1.79 0.67", "B 3.68 -0.01 1.05", "N 2.84 -1.19 1.08", "N 2.35 -3.43 0.29", "B 3.33 -2.42 0.60", "B -0.96 -1.41 0.64", "N -3.78 -1.18 1.05", "B -3.30 -2.42 0.59", "N -1.87 -2.54 0.42", "B -2.95 -0.01 1.03", "N -1.51 0.00 0.80", "N -3.78 1.17 1.12", "B -3.30 2.42 0.69", "N 0.00 -4.19 0.04", "B -1.41 -3.88 0.10", "N -1.87 2.55 0.53", "B -1.41 3.89 0.24", "N 0.45 1.79 0.75", "B -0.96 1.40 0.70", "B 0.93 3.14 0.46"], "top_of_the_path": ["Cd -0.75 -0.50 0.81", "N 2.75 1.04 0.82", "B 1.06 -3.15 -1.04", "B 1.33 0.79 0.77", "B 1.44 -0.81 -0.30", "N 0.59 -1.78 -1.02", "B 3.63 -0.02 0.36", "N 2.84 -1.08 -0.21", "N 2.47 -3.41 -0.85", "B 3.39 -2.35 -0.49", "B -0.85 -1.58 -0.86", "N -3.61 -1.17 0.84", "B -3.18 -2.32 0.01", "N -1.85 -2.58 -0.68", "B -3.00 0.08 1.61", "N -1.74 0.41 2.27", "N -3.93 1.17 1.54", "B -3.41 2.50 1.45", "N 0.05 -4.20 -1.05", "B -1.38 -3.92 -0.87", "N -1.98 2.77 1.55", "B -1.47 4.03 1.13", "N 0.37 1.79 1.33", "B -1.12 1.65 1.80", "B 0.88 3.17 1.15"]}, "run_times": ["relaxation with r²SCAN+rVV10 in our DFT code (2 atoms): 4 s on 8 vCPUs (AMD EPYC).", "starting structures, relaxed by the learned potential PET-MAD-S 1.6 (96 atoms): 117 s on 4 vCPUs (AMD EPYC).", "relaxation with r²SCAN+rVV10 in our DFT code (96 atoms): 33 s on 16 vCPUs (AMD EPYC).", "r²SCAN+rVV10 relaxations in our DFT code, with searches for lower electronic states, 11 runs (96 to 97 atoms): 25 to 1,063 s each on 16 vCPUs (AMD EPYC, Intel Xeon).", "a search for resting places and paths, by the learned potential PET-MAD-S 1.6 (97 atoms): 1,616 s on 8 vCPUs (AMD EPYC).", "r²SCAN+rVV10 climbing elastic band in our DFT code, with a search for lower electronic states at its top, 2 runs (97 atoms): 338 to 522 s each on 16 vCPUs (AMD EPYC).", "single points in our DFT code, with searches for lower electronic states, by r²SCAN+rVV10, rev-vdW-DF2, RPBE, 5 runs (1 to 97 atoms): 33 to 307 s each on 16 vCPUs (AMD EPYC, Intel Xeon).", "HSE06+rVV10 single point in our DFT code, started from r²SCAN+rVV10's, with searches for lower electronic states, 3 runs (97 atoms): 21 to 40 s each on one H100.", "single points in our DFT code, with searches for lower electronic states, by r²SCAN+rVV10 (96 atoms): 229 s on 16 vCPUs (AMD EPYC).", "HSE06+rVV10 single point in our DFT code, started from r²SCAN+rVV10's, with searches for lower electronic states, 2 runs (1 to 96 atoms): 11 to 18 s each on one H200.", "r²SCAN+rVV10 relaxation of the solid metal in our DFT code (2 atoms): 16 s on 8 vCPUs (Intel Xeon)."]}